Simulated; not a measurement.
{"formula": "SnS", "space_group": "Cmcm", "property": "vacancy", "of": {"defect": "Sn vacancy", "charge": 0}, "method": {"name": "r²SCAN+rVV10 supercell, relaxed in a fixed cell", "program": "dft", "known_error": "In 25 pure metals the vacancy's energy was 0.3 eV from the measured one on average and up to 1.1 eV off, and five vacancies other than O's in compounds with a gap were 0.2 to 1.1 eV too low; no alloy or metallic compound was checked, and of magnetic compounds only two oxides, whose O vacancies were 0.3 and 0.9 eV too high."}, "notes": ["Only the neutral defect was calculated, though in a crystal with a gap a charged one may cost less.", "The values leave out spin–orbit coupling.", "The remaining notes are on the crystal's structure and ground state.", "A real form can lie above another if it is made at high pressure or temperature. DFT can also misrank two forms, as r²SCAN puts rutile above anatase, and hcp Co above bcc."], "caution": "The crystal's structure or ground state is in some doubt; see the notes after the results.", "structure": {"cell": {"a": 4.062, "b": 11.565, "c": 4.063}, "sites": [["Sn", "4c", 0, 0.1251, 0.25], ["S", "4c", 0, 0.3476, 0.25]], "relaxed_in": "r²SCAN+rVV10", "starting_structure": "a measured one from the Crystallography Open Database"}, "values": {"formation_energy_with_its_atom_put_in_its_element_eV": null, "element_as": null, "change_of_net_moment_muB": null}, "ground_state": {"method": "r²SCAN+rVV10", "program": "dft", "energy_above_hull_meV_per_atom": 23, "magnetic_order": "none"}, "notes_on_the_results": {"notes": ["Its energy isn't settled. The crystal itself has a lower form, into which the defect lets it relax. With the atom put back, the supercell of 60 atoms relaxes to 8 meV per atom under the crystal, or 0.47 eV in all. There Sn has moved furthest, by 0.15 Å, and to within 0.1 Å the space group is Cmc2_1. The electrons or holes that it frees crowd the bands of so small a supercell, which can make its energy far too high. In a supercell of 60 atoms that repeats every 11.6 Å, the calculation gave 0.96 eV for the vacancy, against grey Sn (space group Fd-3m). That is after 0.87 eV was taken off, by an estimate, for electrons or holes that crowd the bands. The vacancy is set against the supercell relaxed without it, which lies 0.47 eV under the undistorted crystal. A lone vacancy's energy in this crystal may be very different, so nothing here counts as a value. A learned potential (PET-OMat) gave DFT its first guess. Three further starting structures for DFT had a new bond between two of the vacancy's anions. One of those gave the lowest form, though those anions moved apart again. Its lead over the other forms may include the crystal's own gain.", "The remaining notes are on the crystal's structure and ground state.", "The crystal lies 23 meV per atom above another structure of this formula, a measured one (COD 8104281) in space group Pnma.", "In r²SCAN+rVV10, a gap as narrow as this crystal's is often half the real one, or less."]}, "run_times": {"this_property": ["The learned potential PET-OMat, relaxations of a supercell with a vacancy (59 atoms, 1 defect position): 27 s on 16 vCPUs (Intel Xeon).", "r²SCAN+rVV10 relaxation in a fixed cell, 5 runs (8 k-points): from 39 s (60 atoms, 6 steps) to 2.1 min (59 atoms, 16 steps) on 16 vCPUs (AMD EPYC), summing to 6.0 min.", "r²SCAN+rVV10 single point, 11 runs: from 27 s (59 atoms, 8 k-points) to 85 s (59 atoms, 8 k-points, spin-polarised) on 16 vCPUs (AMD EPYC), summing to 10 min.", "r²SCAN+rVV10 single point, 2 runs (4 atoms): 9 s (120 k-points) and 13 s (540 k-points) on 4 vCPUs (AMD EPYC).", "Together these used 4.5 vCPU-hours.", "Its runs, timed or not, include those on the perfect crystal, but not any shared ones behind its element's energy."]}}